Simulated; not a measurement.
{"formula": "Li2Tl2GeTe4", "space_group": "Fmm2", "property": "effective masses", "method": {"name": "r²SCAN+rVV10 without spin–orbit coupling or phonons, as the bare bands' conductivity masses, averaged over each edge's carriers at 300 K", "program": "The DFT code and BoltzTraP2 26.3.1", "known_error": "Without spin–orbit coupling, masses in compounds of Tl, Pb, Bi, Po or At can be far off, and in our tests on two lead chalcogenides were about four times the measured ones or more."}, "notes": ["A carrier's mass is the harmonic mean over directions.", "The distance to the next band is the least at one k-point, among the states within 0.1 eV of the edge.", "Spin–orbit coupling on its heavy atoms can change the masses markedly.", "Coordinates of k are in the reciprocal axes of the conventional cell.", "The remaining notes are on the crystal's structure and ground state.", "Without spin–orbit coupling, a narrow gap in r²SCAN+rVV10 of a compound of Sb, Te, Hg or Tl can be too wide as well as too narrow.", "With spin–orbit coupling a gap in r²SCAN+rVV10 is usually too narrow, so it needn't be nearer the real one than the gap without."], "values": {"electron_mass_mₑ": 0.39, "electron_masses_by_direction_mₑ": {"along b": 0.31, "along c": 0.4, "along a": 0.49}, "electron_density_of_states_mass_mₑ": 0.6, "effective_density_of_conduction_states_at_300_K_per_cm3": 1.2e+19, "conduction_bottom_at": "near k = (0, 0, 0.81)", "distance_to_the_next_conduction_band_eV": 0.58, "hole_mass_mₑ": 0.51, "hole_masses_by_direction_mₑ": {"along b": 0.24, "along a": 0.79, "along c": 2.3}, "hole_density_of_states_mass_mₑ": 0.74, "effective_density_of_valence_states_at_300_K_per_cm3": 1.6e+19, "valence_top_at": "zone-boundary point k = (1, 1, 0)", "distance_to_the_next_valence_band_eV": 0.3}, "structure": {"cell": {"a": 12.125, "b": 11.966, "c": 7.199}, "sites": [["Li", "8d", 0.1186, 0, 0], ["Tl", "8b", 0.25, 0.25, 0.1128], ["Ge", "4a", 0, 0, 0.5897], ["Te", "8c", 0, 0.1702, 0.8169], ["Te", "8d", 0.1692, 0, 0.3675]], "relaxed_in": "r²SCAN+rVV10", "starting_structure": "a calculated one, made by putting other elements into a structure from the Materials Project or the Crystallography Open Database and relaxing it with the learned potential PET-OMat"}, "ground_state": {"method": "r²SCAN+rVV10", "program": "dft", "energy_above_hull_meV_per_atom": 21, "magnetic_order": "none"}, "run_times": {"this_property": ["r²SCAN+rVV10 single point with band energies, 6 runs (9 atoms, 105 k-points): from 14 s (bands at 46 k-points) to 34 s (bands at 243 k-points) on 16 vCPUs, summing to 2.3 min.", "BoltzTraP2, band interpolation and Boltzmann transport (9 atoms, 6 bands, 701 irreducible k-points): 20 s on 4 vCPUs (AMD EPYC).", "Together these used 38 vCPU-minutes."]}}